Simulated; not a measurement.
{"formula": "Hf2BBi", "space_group": "P6_3/mmc", "property": "orbital make-up of the electronic states", "method": {"name": "r²SCAN, with Löwdin's projections of the states", "program": "our DFT code", "known_error": "In our tests on 61 crystals, our DFT code and VASP agreed within 0.05 eV on a centre and 1 point on a share nine times in ten, but another choice of orbitals often changes a share by 10 to 60% of itself, and typically moves a centre by 0.1 eV, or by 0.3 for an early metal's d and 0.7 for a metal's p."}, "notes": ["Our DFT code projects the states on free atoms' orbitals, made orthogonal by Löwdin's method, and our own script averages over energy, so counts and shares are approximate.", "A shell's centre is the mean energy of the middle 80% of its filled states, over all its element's atoms, and its marks are the means around their 10% and 90% points. Its count includes its share of the bonds, so a formally empty shell has one too.", "Energies are from the Fermi level, and states are counted down to −17 eV. A shell may have gaps between its marks, so its centre is a mean and needn't be a level. Weight in a distant band can pull a mark far out, and the centre too.", "Densities of states are of both spins, and are converged to about 5%, except beside narrow peaks and in dips. Those at the Fermi level are averaged over about 0.1 eV, so beside a steep edge they take in its tail.", "The rest of the states lies in shells that aren't named, such as most elements' outer s, or in no orbital, as between the atoms. Most metals' empty p shells aren't projected on, so their neighbours' counts and shares take in part of that weight.", "These states are calculated without spin–orbit coupling, which would split Bi 6p and Hf 5d."], "structure": {"cell": {"a": 3.522, "c": 14.299}, "sites": [["Hf", "4f", "1/3", "2/3", 0.5855], ["B", "2a", 0, 0, 0], ["Bi", "2c", "1/3", "2/3", 0.25]], "relaxed_in": "r²SCAN", "starting_structure": "a calculated one from the Open Quantum Materials Database"}, "values": {"filled_shells": {"Hf 5d": {"electrons_per_atom": 3.0, "centre_eV": -2.54, "lower_mark_eV": -6.7, "upper_mark_eV": -0.7}, "B 2p": {"electrons_per_atom": 2.7, "centre_eV": -2.31, "lower_mark_eV": -4.5, "upper_mark_eV": -1.4}, "Bi 6s": {"electrons_per_atom": 1.7, "centre_eV": -11.61, "lower_mark_eV": -13.0, "upper_mark_eV": -7.7}, "Bi 6p": {"electrons_per_atom": 3.4, "centre_eV": -3.35, "lower_mark_eV": -6.0, "upper_mark_eV": -1.2}}, "states_at_the_fermi_level_per_eV_per_atom": 0.47, "mean_states_per_eV_per_atom_in_ranges_from_the_fermi_level": {"−1.5 to 0 eV": 0.4, "−0.3 to 0 eV": 0.43, "0 to 0.3 eV": 0.5, "0 to 1.5 eV": 0.42}, "shares_at_the_fermi_level_percent": {"Hf 5d": 67, "Bi 6p": 23, "B 2p": 6, "Bi 6s": 1, "the rest": 4}, "states_at_the_fermi_level_per_eV_per_atom_of_its_element": {"Hf 5d": 0.63, "B 2p": 0.11, "Bi 6s": 0.016, "Bi 6p": 0.43}}, "ground_state": {"method": "r²SCAN", "program": "our DFT code", "energy_above_hull_meV_per_atom": 0, "magnetic_order": "none"}, "notes_on_the_results": {"notes": ["Within 1.5 eV of the Fermi level the density of states, per eV and atom and averaged over about 0.1 eV, is highest (1.15) at the lower end of that range. Within 1.5 eV of the Fermi level it is lowest (0.21) at −0.65 eV."]}, "run_times": {"this_property": ["Our DFT code, r²SCAN single point with density of states (8 atoms, 432 k-points, 2,205-point k-mesh for the density of states): 46 s on 4 vCPUs (AMD EPYC)."]}}